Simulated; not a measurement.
{"formula": "Rb3SiF7", "space_group": "P4/mbm", "property": "effective masses", "method": {"name": "r²SCAN without spin–orbit coupling or phonons, as the bare bands' conductivity masses, averaged over each edge's carriers at 300 K", "program": "The DFT code and BoltzTraP2 26.3.1", "known_error": "We have no test on bands as narrow as its holes', whose masses depend strongly on the functional, and whose real carriers often hop as small polarons, while in our tests the electrons' masses of 12 semiconductors were 8% off HSE06's."}, "notes": ["A carrier's mass is the harmonic mean over directions.", "The distance to the next band is the least at one k-point, among the states within 0.1 eV of the edge.", "The remaining notes are on the crystal's structure and ground state.", "The gap of a halide in r²SCAN is typically 25 to 35% too narrow, by our tests."], "structure": {"cell": {"a": 7.882, "c": 5.816}, "sites": [["Rb", "2a", 0, 0, 0], ["Rb", "4h", 0.1926, 0.6926, 0.5], ["Si", "2d", 0, 0.5, 0], ["F", "2b", 0, 0, 0.5], ["F", "4g", 0.1519, 0.6519, 0], ["F", "8k", 0.3929, 0.8929, 0.2076]], "relaxed_in": "r²SCAN", "starting_structure": "a measured one from the Crystallography Open Database"}, "values": {"electron_mass_mₑ": 0.5, "electron_density_of_states_mass_mₑ": 0.5, "effective_density_of_conduction_states_at_300_K_per_cm3": 8.9e+18, "conduction_bottom_at": "Γ", "distance_to_the_next_conduction_band_eV": 1.96, "hole_mass_mₑ": 4.7, "hole_masses_by_direction_mₑ": {"in the ab plane": 3.5, "along c": 14}, "hole_density_of_states_mass_mₑ": 20, "effective_density_of_valence_states_at_300_K_per_cm3": 2.2e+21, "valence_top_at": "Γ", "distance_to_the_next_valence_band_eV": 0.0}, "ground_state": {"method": "r²SCAN", "program": "dft", "energy_above_hull_meV_per_atom": 0, "magnetic_order": "none"}, "notes_on_the_results": {"notes": ["Two bands meet at the valence top."]}, "run_times": {"this_property": ["r²SCAN single point with band energies, 2 runs (22 atoms, 24 k-points): 10 s (bands at 1 k-point) and 16 s (bands at 26 k-points) on 4 vCPUs (AMD EPYC).", "r²SCAN single point with band energies, 5 runs (22 atoms, 24 k-points): from 14 s (bands at 130 k-points) to 24 s (bands at 320 k-points) on 16 vCPUs (AMD EPYC), summing to 95 s.", "BoltzTraP2, band interpolation and Boltzmann transport (22 atoms, 7 bands, 600 irreducible k-points): 12 s on 4 vCPUs (AMD EPYC).", "Together these used 28 vCPU-minutes."]}}